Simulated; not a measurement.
{"formula": "Y4AlGe8", "space_group": "Pmm2", "property": "orbital make-up of the electronic states", "method": {"name": "r²SCAN, with Löwdin's projections of the states", "program": "our DFT code", "known_error": "In our tests on 61 crystals, our DFT code and VASP agreed within 0.05 eV on a centre and 1 point on a share nine times in ten, but another choice of orbitals often changes a share by 10 to 60% of itself, and typically moves a centre by 0.1 eV, or by 0.3 for an early metal's d and 0.7 for a metal's p."}, "notes": ["Our DFT code projects the states on free atoms' orbitals, made orthogonal by Löwdin's method, and our own script averages over energy, so counts and shares are approximate.", "A shell's centre is the mean energy of the middle 80% of its filled states, over all its element's atoms, and its marks are the means around their 10% and 90% points. Its count includes its share of the bonds, so a formally empty shell has one too.", "Energies are from the Fermi level, and states are counted down to −17 eV. A shell may have gaps between its marks, so its centre is a mean and needn't be a level. Weight in a distant band can pull a mark far out, and the centre too.", "Densities of states are of both spins, and are converged to about 5%, except beside narrow peaks and in dips. Those at the Fermi level are averaged over about 0.1 eV, so beside a steep edge they take in its tail.", "The rest of the states lies in shells that aren't named, such as most elements' outer s, or in no orbital, as between the atoms. Most metals' empty p shells aren't projected on, so their neighbours' counts and shares take in part of that weight.", "The d shell of Y is wide enough to take in part of the neighbours' states, so its weight in the filled states and at the Fermi level can be too high."], "structure": {"cell": {"a": 3.973, "b": 4.157, "c": 16.512}, "sites": [["Y", "1a", 0, 0, 0], ["Y", "1b", 0, 0.5, 0.4855], ["Y", "1c", 0.5, 0, 0.2058], ["Y", "1d", 0.5, 0.5, 0.6954], ["Al", "1a", 0, 0, 0.7703], ["Ge", "1a", 0, 0, 0.3493], ["Ge", "1a", 0, 0, 0.6248], ["Ge", "1b", 0, 0.5, 0.1529], ["Ge", "1b", 0, 0.5, 0.8581], ["Ge", "1c", 0.5, 0, 0.5257], ["Ge", "1c", 0.5, 0, 0.8608], ["Ge", "1d", 0.5, 0.5, 0.0549], ["Ge", "1d", 0.5, 0.5, 0.342]], "relaxed_in": "r²SCAN", "starting_structure": "a calculated one from the Materials Project"}, "values": {"filled_shells": {"Y 4d": {"electrons_per_atom": 2.2, "centre_eV": -2.73, "lower_mark_eV": -8.4, "upper_mark_eV": -0.6}, "Al 3p": {"electrons_per_atom": 2.0, "centre_eV": -5.71, "lower_mark_eV": -10.9, "upper_mark_eV": -1.9}, "Ge 4s": {"electrons_per_atom": 1.4, "centre_eV": -8.45, "lower_mark_eV": -11.3, "upper_mark_eV": -3.5}, "Ge 4p": {"electrons_per_atom": 2.7, "centre_eV": -3.08, "lower_mark_eV": -7.6, "upper_mark_eV": -0.9}}, "states_at_the_fermi_level_per_eV_per_atom": 0.27, "mean_states_per_eV_per_atom_in_ranges_from_the_fermi_level": {"−1.5 to 0 eV": 0.42, "−0.3 to 0 eV": 0.23, "0 to 0.3 eV": 0.3, "0 to 1.5 eV": 0.41}, "shares_at_the_fermi_level_percent": {"Ge 4p": 44, "Y 4d": 43, "Ge 4s": 7, "Al 3p": 3, "the rest": 4}, "states_at_the_fermi_level_per_eV_per_atom_of_its_element": {"Y 4d": 0.37, "Al 3p": 0.091, "Ge 4s": 0.029, "Ge 4p": 0.19}}, "ground_state": {"method": "r²SCAN", "program": "our DFT code", "energy_above_hull_meV_per_atom": 69, "magnetic_order": "none"}, "notes_on_the_results": {"notes": ["Within 1.5 eV of the Fermi level the density of states, per eV and atom and averaged over about 0.1 eV, is highest (0.58) at −1.40 eV. Within 1.5 eV of the Fermi level it is lowest (0.21) at −0.15 eV."]}, "run_times": {"this_property": ["Our DFT code, r²SCAN single point with density of states (13 atoms, 243 k-points, 1,088-point k-mesh for the density of states): 93 s on 16 vCPUs (Intel Xeon)."]}}